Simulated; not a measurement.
{"formula": "AgTi3S6", "space_group": "R-3", "property": "electric field gradients and quadrupole couplings", "method": {"name": "r²SCAN", "program": "dft", "known_error": "In our tests on 74 crystals, 83 quadrupole couplings of various elements lay typically 10% from the measured ones, and within 25% four times in five, though small ones can be far off."}, "notes": ["The gradients are for atoms at rest. Vzz is the tensor's principal value of largest size. A coupling is the size of eQVzz/h, for the isotope's tabulated quadrupole moment Q (Stone, IAEA, INDC(NDS)-0833, 2021). A site's number counts its element's sites in the structure's order."], "caution": "Some of these results are doubtful; see the notes after them.", "structure": {"cell": {"a": 5.951, "c": 19.178}, "sites": [["Ag", "3a", 0, 0, 0], ["Ti", "3b", 0, 0, 0.5], ["Ti", "6c", 0, 0, 0.1678], ["S", "18f", 0.0004, 0.3368, 0.0926]], "relaxed_in": "r²SCAN", "starting_structure": "a calculated one from the Materials Project"}, "values": {"sites": {"Ag": {"Vzz_1e21_V_per_m2": -1.71, "asymmetry": 0.0}, "Ti1": {"Vzz_1e21_V_per_m2": -1.99, "asymmetry": 0.0, "Vzz_axis": "along c", "isotope": "49Ti", "quadrupole_coupling_size_MHz": 11.9, "highest_NQR_line_MHz": 2.55}, "Ti2": {"Vzz_1e21_V_per_m2": -1.7, "asymmetry": 0.0, "Vzz_axis": "along c", "isotope": "49Ti", "quadrupole_coupling_size_MHz": 10.2, "highest_NQR_line_MHz": 2.18}, "S": {"Vzz_1e21_V_per_m2": 2.61, "asymmetry": 0.28, "isotope": "33S", "quadrupole_coupling_size_MHz": 4.38, "highest_NQR_line_MHz": 2.22}}}, "ground_state": {"method": "r²SCAN", "program": "dft", "energy_above_hull_meV_per_atom": 1, "magnetic_order": "none"}, "notes_on_the_results": {"notes": ["At Ag and S, a coarser mesh of k-points may change the gradient by up to a quarter, or by 0.04 × 10²¹ V/m² where it is small."]}, "run_times": {"this_property": ["r²SCAN single point with electric field gradients, 2 runs (10 atoms): 11 s (11×11×11 k-mesh) and 20 s (2,560 k-points) on 16 vCPUs (AMD EPYC)."]}}